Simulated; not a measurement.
{"formula": "KHoP4O12", "space_group": "C2/c", "property": "large polarons", "method": {"name": "r²SCAN, by Fröhlich's model and Feynman's solution of it, from the band masses, the Born charges and the vibrations at Γ", "program": "our DFT code", "known_error": "In our tests on six simple semiconductors and halides, the electrons' coupling lay within 20% of the value that follows from measurements in five (listed by Devreese, arXiv:cond-mat/0004497) and was half of it in CuCl (whose measured phonon we took from memory), and holes, edges of d or f bands and compounds of Pb, Bi or Po weren't tested; none of those tests used our PAW files with 4f in the core."}, "notes": ["With 4f held in the core, the band edges are those of the other electrons, and the real crystal may have a 4f level between them.", "Masses are in electron masses, at the polar phonons' energy from each band edge, and α is the Fröhlich coupling. The model leaves out short-range forces, which can trap a carrier whatever its α.", "Here k is in the reciprocal vectors of the cell that is given.", "The remaining notes are on the crystal's structure and ground state.", "Ho is calculated as trivalent, with its 4f electrons held in the core, so their moment and levels are left out. Its PAW file is pslibrary's, regenerated with an added f projector that was set by agreement with VASP.", "The gap in r²SCAN is usually too narrow, but the 4f levels that are left out, above all Pr's and Tb's, can really lie inside a wide gap, and make the real one narrower still."], "caution": "Some of these results are doubtful; see the notes after them.", "structure": {"cell": {"a": 7.796, "b": 12.299, "c": 10.398, "beta": 111.1}, "sites": [["K", "4e", 0, 0.1837, 0.25], ["Ho", "4e", 0, 0.8809, 0.25], ["P", "8f", 0.0427, 0.3282, 0.9972], ["P", "8f", 0.2198, 0.4766, 0.4395], ["O", "8f", 0.0561, 0.2414, 0.6018], ["O", "8f", 0.0676, 0.429, 0.91], ["O", "8f", 0.0995, 0.3702, 0.4334], ["O", "8f", 0.1444, 0.01, 0.4176], ["O", "8f", 0.2135, 0.3003, 0.1149], ["O", "8f", 0.2195, 0.0289, 0.6796]], "relaxed_in": "r²SCAN", "starting_structure": "a calculated one from the Materials Project"}, "values": {"electron_frohlich_coupling": null, "electron_polaron_binding_meV": null, "electron_polaron_mass_m_e": null, "hole_frohlich_coupling": null, "hole_polaron_binding_meV": null, "hole_polaron_mass_m_e": null, "mean_longitudinal_polar_phonon_meV": null}, "ground_state": {"method": "r²SCAN", "program": "our DFT code", "energy_above_hull_meV_per_atom": 0, "magnetic_order_without_4f_moments": "none"}, "notes_on_the_results": {"notes": ["A polar vibration is so soft that the coupling depends on small errors in the forces. The lowest polar one lies at 17 cm⁻¹, and its kinetic energy is 71% K and 18% O. Adding (2.5 meV)² to the square of each vibration's energy changes the coupling by more than our limit of 8%.", "ε∞ is 2.60 and ε₀ is too large to be sure of, and 1/ε∞ − 1/ε₀, as a mean over directions, is 0.296. The longitudinal polar modes that screen most lie between 3 and 160 meV. One mean stands for them only roughly. Of all this, only ε∞ counts as a value.", "Electrons, at Γ: the conductivity mass is 0.51, and α uses ⟨√m⟩² = 0.51. Summed over the polar modes, α is 5.74, and with a mean phonon of 29 meV the length √(ħ/2mω) is 15.9 Å. The polaron is bound by 187 meV, and its mass is 2.9. The polaron's binding and mass are unsure, since so strongly coupled a carrier may well trap itself and hop, which a large polaron's model doesn't describe. None of these numbers for the electrons counts as a value, since they rest on that soft vibration.", "Holes, at Γ: the conductivity mass is 3.7, and α uses ⟨√m⟩² = 6.8. Summed over the polar modes, α is 21.55, and with a mean phonon of 29 meV the length √(ħ/2mω) is 4.4 Å. The polaron is bound by 1500 meV, and its mass is 45000. With the band's anisotropy, the coupling is taken to add to the polaron's mass as α = 28.34 would in a round band. By direction and band, the masses run from about 1.9 to 25 or more, so one mass stands for them only roughly. The polaron's binding and mass are unsure, since so strongly coupled a carrier may well trap itself and hop, which a large polaron's model doesn't describe. None of these numbers for the holes counts as a value, since they rest on that soft vibration, and since in r²SCAN another valley at the zone-boundary point k = (0.5, 0.5, 0), or a flat stretch of the band, lies within 0.05 eV of their edge, and the model leaves that out.", "The lowest vibration at Γ, at 17 cm⁻¹, is too near zero to tell whether the crystal would distort."]}, "run_times": {"this_property": ["Our DFT code, r²SCAN DFPT Γ-point phonons, permittivity and Born charges with their ground state (36 atoms, 24 k-points): 15 min on 16 vCPUs (AMD EPYC).", "Our DFT code, r²SCAN single point with band energies, 3 runs (36 atoms, 24 k-points): from 22 s (bands at 22 k-points) to 47 s (bands at 105 k-points) on 16 vCPUs, summing to 1.7 min.", "Together these used 4.4 vCPU-hours."]}}